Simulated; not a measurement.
{"formula": "Cs3Br2F", "space_group": "Cmcm", "property": "relaxed structure and formation energy", "method": {"name": "r²SCAN+rVV10", "program": "dft"}, "notes": ["A learned potential took the relaxation's first steps, and DFT finished it. No distortion of lower symmetry was looked for, except any that an order of spins or orbitals brings, so the crystal may be unstable against one.", "The hull is built from a list of measured and predicted phases of these elements, in the same method. Most of those were relaxed by a learned potential and then loosely by DFT, which in a few left the potential's cell as it was.", "A label such as Cs1 counts that element's sites, in the structure's order.", "The formation energy is relative to bcc Cs, solid Br₂ and F₂ molecules.", "Our list of phases has no other structure of this formula, so none was compared.", "The gap of a halide in r²SCAN+rVV10 is typically 25 to 35% too narrow, by our tests."], "structure": {"cell": {"a": 4.566, "b": 24.963, "c": 8.174}, "sites": [["Cs", "4c", 0, 0.2171, 0.25], ["Cs", "8f", 0, 0.4175, 0.0111], ["Br", "4c", 0, 0.0065, 0.25], ["Br", "4c", 0, 0.8303, 0.25], ["F", "4c", 0, 0.6535, 0.25]], "relaxed_in": "r²SCAN+rVV10", "before_relaxation": {"source": "a calculated one from the Alexandria database", "space_group": "Cmcm", "cell": {"a": 4.681, "b": 25.662, "c": 8.402}, "sites": [["Cs", "4c", 0, 0.2185, 0.25], ["Cs", "8f", 0, 0.4147, 0.0094], ["Br", "4c", 0, 0.0068, 0.25], ["Br", "4c", 0, 0.8303, 0.25], ["F", "4c", 0, 0.6548, 0.25]]}}, "values": {"formation_energy_eV_per_atom": -2.297, "energy_above_hull_meV_per_atom": 49, "cohesive_energy_eV_per_atom": 3.33, "band_gap_eV": 4.37, "gap_is_direct": true, "least_direct_gap_eV": 4.37, "density_g_per_cm3": 4.12, "volume_Å3_per_atom": 38.82, "magnetic_order": "none", "dimensions_of_bonding": 3, "is_polar": false, "nearest_neighbours_Å": {"Cs–F": 2.77, "Cs–Br": 3.63}, "neighbours": {"Cs1": "2 F at 2.78 Å (110° apart) and 4 Br (2 at 3.63 and 2 at 4.25 Å)", "Cs2": "1 F at 2.77 Å and 6 Br (2 at 3.66, 2 at 3.71 and 2 at 3.74 Å)", "Br1": "8 Cs (4 at 3.66 and 4 at 3.74 Å)", "Br2": "8 Cs (2 at 3.63, 4 at 3.71 and 2 at 4.25 Å)", "F": "4 Cs (2 at 2.77 and 2 at 2.78 Å)"}, "shortest_distances_of_other_pairs_Å": {"Cs–Cs": 3.9}, "lowest_mixture_of_other_formulas": [{"formula": "CsBr", "space_group": "Pm-3m", "share_of_atoms": 0.667, "formation_energy_eV_per_atom": -2.06, "structure_is_from": "the Materials Project"}, {"formula": "CsF", "space_group": "Fm-3m", "share_of_atoms": 0.333, "formation_energy_eV_per_atom": -2.919, "structure_is_from": "the Materials Project"}], "energy_above_that_mixture_meV_per_atom": 49}, "notes_on_the_results": {"notes": ["The relaxed crystal is itself among the listed phases, one from Alexandria.", "No moments survive from a start with parallel spins.", "The band gap is direct, at Γ."], "on_the_method": {"known_error": "On compounds with a large volume per atom in our tests, it missed measured formation enthalpies by 0.06 eV per atom and volumes by 1.7% on average. Its competing phases and elements may have used any of our builds. Put on one zero, their energies agreed within 0.13 meV per atom in nine of ten, but about one magnetic run in fifty ended in another state."}}, "run_times": {"relaxation_and_ground_state": ["The learned potential PET-MAD, first guess at the structure, which DFT may not use (12 atoms): 17 s on 4 vCPUs (Intel Xeon).", "r²SCAN+rVV10 single point (12 atoms, 20 k-points, spin-polarised): 14 s on 4 vCPUs (Intel Xeon).", "r²SCAN+rVV10 relaxation (12 atoms, 20 k-points, 6 steps): 24 s on 4 vCPUs (Intel Xeon).", "r²SCAN+rVV10 relaxation (12 atoms, 135 k-points, 2 steps): 10 s on 16 vCPUs (Intel Xeon).", "r²SCAN+rVV10 single point with band energies (12 atoms, 20 k-points, bands at 64 k-points): 9 s on 16 vCPUs (Intel Xeon).", "r²SCAN+rVV10 single point with band energies (12 atoms, 20 k-points, bands at 5 k-points): 13 s on 4 vCPUs (Intel Xeon).", "Together these used 9.6 vCPU-minutes."]}}